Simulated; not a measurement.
{"material": "amorphous SiO₂/largely crystalline HfO₂ with an oxide layer of 75% Sn and 25% Mo", "family": "dipole layers between amorphous silica and largely crystalline hafnia", "design": {"dopant": "Sn", "codopant": "Mo", "share": 25}, "added_cations_1e14_per_cm2": {"Mo": 1.81, "Sn": 5.44}, "method": "Learned potentials made this structure. NEP89 quenched the two films, and PET-MAD relaxed them, and then, with every mass set to 25 u, melted the middle of the stack at 5000 K, held it at 3200 K for 4.5 ps, cooled it to 1400 K in 9 ps and then to 100 K, and relaxed it. r²SCAN at 500 eV (PAW, Γ point, dipole correction) then relaxed it for up to 12 steps, towards 0.12 eV/Å. Atoms tagged 0 stayed where the potentials put them, and those tagged 2 moved as one body. The undoped stacks' and crystalline oxides' values were calculated beforehand in the DFT code, with the same PAW files. A threshold shift is the vacuum step of a blank, which is the same stack with a layer of HfO₂, less this stack's.", "check_against_measurements": "This method missed its check: for six elements, differences between mean shifts were 0.32 V off, where 0.25 was allowed and predicting no change gives 0.44. That supports a large change's direction, and not its size. The other quantities are unchecked. No measured shift was compared for Mo. No measured shift was compared for Sn.", "limits": "There is no silicon channel, gate metal or fixed charge, and the layer was put at the interface by hand. The potentials have no explicit long-range electrostatics. PET-MAD's energies favour large dipoles more than r²SCAN's do, so it probably exaggerates differences between layers. The slab's free faces can set its gap. The melt's height is fixed by an assumed volume for each oxide, which the added thickness mostly repeats.", "note": "This is one small glass. Its step scatters from glass to glass by 0.6 to 1.2 V, depending on the layer, so only the mean of many is a prediction. A state's shares are as the DFT code divides it among the atoms, and another division would give other shares.", "zero_of_the_shifts": "The blank only adds HfO₂ to HfO₂, which should shift nothing, yet its vacuum step lies 0.26 ± 0.05 V from that of the stack with no layer, for an unknown cause. So the zero of these shifts is unsure by about that much, and those from the blank were mostly more negative than the measured ones. This layer's mean shift is negative from the blank and positive from the stack with no layer, so the calculation doesn't show which way it moves a threshold.", "threshold_shift_of_all_cells_V": {"mean": -0.128, "standard_error": 0.074, "cells": 120, "mean_from_the_stack_with_no_layer": 0.146}, "r2SCAN": {"vacuum_step_hafnia_less_silica_eV": -1.438, "slab_gap_eV": 1.912, "highest_filled_state_shares": {"O": 0.95, "Si": 0.0, "Hf": 0.05, "Sn": 0.0, "Mo": 0.0}, "lowest_empty_state_shares": {"O": 0.42, "Si": 0.0, "Hf": 0.03, "Sn": 0.12, "Mo": 0.42}, "threshold_shift_V": -0.561, "largest_force_left_eV_per_angstrom": 0.28, "dopants": {"Mo": {"effective_coordination_number": 4.21, "oxygen_bond_angstrom": 1.808, "share_of_its_oxygens_on_Si": 0.0, "share_of_its_oxygens_on_Hf": 0.78}, "Sn": {"effective_coordination_number": 4.58, "oxygen_bond_angstrom": 1.997, "share_of_its_oxygens_on_Si": 0.26, "share_of_its_oxygens_on_Hf": 0.61}}, "Si_O_Si_bridges": 45, "oxygens_on_one_Si": 6, "O_O_bonds": 0}, "HSE06_on_that_structure": {"vacuum_step_hafnia_less_silica_eV": -1.491, "slab_gap_eV": 2.96}, "structure_from_the_learned_potentials": {"cell_angstrom": [10.5, 10.5, 30.0], "elements": "O O O O Si O O Si O O O Si O O Si O O Si O O O O O O O O O O Si O Si O Si O O Si O Si O O O O Si O Si O O Si O O Si Si Si O O Si O O O O O Si Si O Si Si O Si Si Si O O O O O O O O O O O Hf Hf O Hf Hf O O O O O O O O O O O O O Hf O Hf O Hf O O O Hf O O O O Hf O O O O O Hf O Hf O Hf Hf Hf Hf Hf Hf Hf Hf O O O Hf Hf O O Hf O O O Hf O Hf Sn O O Sn O O O Sn O O O Sn O Sn Sn O O O O Mo O O O O Mo O", "tags": "10111101010011110011001101001001100010001001010101010111000000010100100111211111222121211122212122222212121112221111221211211111212212222222111211111111111111111111111111", "positions_angstrom": [[0.907, 1.907, 9.98], [8.316, 8.392, 5.554], [4.383, 4.673, 12.295], [1.925, 0.212, 12.051], [3.24, 1.177, 11.872], [9.08, 5.073, 12.783], [6.318, 6.711, 5.375], [3.202, 3.878, 13.055], [1.421, 1.264, 5.629], [6.411, 0.687, 10.278], [6.534, 1.057, 6.054], [5.37, 5.598, 6.067], [4.611, 9.277, 10.354], [4.51, 5.178, 9.7], [8.672, 8.864, 11.603], [10.41, 2.578, 12.29], [9.181, 1.003, 5.695], [1.27, 0.757, 8.926], [7.818, 10.049, 12.287], [8.846, 1.291, 10.71], [0.269, 9.429, 5.83], [5.67, 9.144, 5.862], [8.212, 7.468, 12.24], [3.242, 7.409, 9.203], [2.613, 5.385, 7.67], [6.756, 5.395, 11.363], [7.86, 4.992, 8.231], [8.038, 2.604, 7.412], [5.142, 5.534, 11.18], [3.978, 0.631, 5.83], [2.709, 4.539, 6.286], [9.08, 6.078, 10.262], [3.7, 8.008, 10.649], [3.137, 3.019, 6.583], [5.168, 0.045, 8.127], [8.206, 8.943, 8.454], [1.268, 9.829, 9.681], [0.126, 0.5, 6.212], [1.202, 4.577, 5.693], [2.591, 0.856, 7.999], [4.352, 0.706, 12.955], [9.595, 8.329, 7.875], [6.825, 8.054, 6.136], [4.691, 7.056, 11.471], [2.78, 1.459, 6.498], [3.82, 1.151, 10.335], [8.992, 4.563, 5.892], [8.279, 5.942, 11.701], [10.44, 6.802, 5.901], [6.874, 2.003, 12.52], [10.389, 5.257, 6.374], [1.27, 9.451, 11.263], [3.793, 6.082, 8.51], [10.287, 9.087, 11.772], [9.49, 3.628, 9.933], [7.458, 0.93, 11.488], [3.939, 5.173, 5.398], [8.042, 10.459, 7.888], [7.034, 8.044, 7.765], [0.086, 0.824, 7.825], [4.993, 6.322, 7.467], [9.786, 8.22, 6.26], [7.77, 4.099, 6.882], [8.244, 8.882, 10.032], [9.235, 4.966, 9.101], [4.995, 0.197, 9.73], [6.305, 4.276, 6.223], [5.329, 0.082, 6.504], [10.045, 2.37, 10.756], [7.97, 1.132, 6.777], [10.423, 5.112, 8.009], [2.322, 8.238, 11.468], [4.574, 3.882, 16.817], [9.943, 1.637, 18.878], [5.682, 7.118, 24.571], [9.598, 5.455, 18.952], [9.652, 3.84, 21.006], [4.472, 6.515, 16.112], [4.595, 0.126, 20.988], [6.011, 0.293, 18.794], [8.444, 1.867, 22.808], [1.724, 8.864, 24.197], [4.311, 0.115, 23.098], [7.431, 1.879, 20.216], [9.558, 3.617, 23.098], [5.405, 5.333, 20.232], [5.722, 5.361, 22.615], [9.967, 3.575, 15.4], [8.255, 7.658, 17.298], [9.581, 8.871, 18.962], [8.124, 7.113, 24.623], [2.872, 0.114, 24.622], [3.195, 5.365, 22.81], [4.639, 7.114, 20.97], [0.431, 7.116, 24.569], [1.576, 10.156, 19.54], [5.682, 3.614, 24.573], [0.474, 8.863, 22.612], [2.872, 3.614, 24.625], [1.724, 5.364, 24.197], [8.123, 0.114, 24.621], [6.976, 8.863, 24.198], [5.893, 9.024, 16.183], [1.724, 1.862, 24.197], [9.646, 7.141, 20.992], [0.472, 5.365, 22.611], [9.576, 10.486, 21.006], [0.31, 8.897, 20.559], [7.421, 5.418, 20.31], [3.195, 1.866, 22.809], [8.446, 8.864, 22.808], [8.444, 5.366, 22.807], [1.626, 1.858, 19.348], [4.739, 1.242, 15.914], [3.622, 1.753, 18.849], [2.76, 2.69, 12.065], [8.123, 3.616, 24.625], [5.722, 1.856, 22.615], [6.574, 3.754, 16.729], [0.472, 1.856, 22.613], [5.305, 1.887, 20.123], [10.237, 0.44, 15.886], [6.975, 1.863, 24.199], [5.366, 8.88, 20.31], [2.128, 8.642, 18.182], [0.485, 5.331, 20.389], [8.281, 3.679, 19.557], [3.088, 2.5, 16.223], [4.309, 3.616, 23.101], [8.301, 7.119, 19.337], [2.872, 7.114, 24.623], [5.723, 8.862, 22.615], [1.484, 7.378, 19.805], [9.561, 0.115, 23.096], [6.975, 5.364, 24.199], [3.195, 8.864, 22.808], [0.432, 3.616, 24.567], [4.31, 7.116, 23.098], [5.682, 0.116, 24.571], [0.431, 0.115, 24.569], [6.193, 3.686, 18.911], [8.311, 0.198, 19.419], [2.226, 4.407, 16.277], [9.56, 7.115, 23.096], [4.803, 10.256, 17.26], [4.048, 3.254, 14.318], [8.388, 3.215, 17.571], [5.568, 1.859, 14.035], [0.525, 8.705, 16.758], [1.582, 3.754, 19.926], [6.215, 6.937, 18.76], [9.958, 2.176, 16.818], [6.993, 5.518, 16.109], [2.139, 6.822, 17.301], [3.838, 5.398, 18.824], [1.527, 10.276, 14.932], [2.812, 10.053, 16.779], [0.007, 3.982, 13.61], [6.308, 7.217, 16.746], [6.917, 2.613, 15.201], [1.861, 4.702, 13.433], [8.284, 0.04, 17.367], [8.84, 8.853, 15.02], [3.356, 5.526, 17.104], [4.113, 8.826, 18.655], [1.427, 2.224, 17.43], [1.959, 1.74, 14.821], [7.341, 8.907, 20.122], [9.285, 9.182, 16.61], [4.588, 3.614, 20.976]]}, "structure_after_r2SCAN": {"cell_angstrom": [10.5, 10.5, 30.0], "elements": "O O O O Si O O Si O O O Si O O Si O O Si O O O O O O O O O O Si O Si O Si O O Si O Si O O O O Si O Si O O Si O O Si Si Si O O Si O O O O O Si Si O Si Si O Si Si Si O O O O O O O O O O O Hf Hf O Hf Hf O O O O O O O O O O O O O Hf O Hf O Hf O O O Hf O O O O Hf O O O O O Hf O Hf O Hf Hf Hf Hf Hf Hf Hf Hf O O O Hf Hf O O Hf O O O Hf O Hf Sn O O Sn O O O Sn O O O Sn O Sn Sn O O O O Mo O O O O Mo O", "tags": "10111101010011110011001101001001100010001001010101010111000000010100100111211111222121211122212122222212121112221111221211211111212212222222111211111111111111111111111111", "positions_angstrom": [[0.9, 1.906, 9.994], [8.316, 8.392, 5.554], [4.494, 4.596, 12.216], [1.94, 0.205, 12.189], [3.232, 1.19, 11.932], [9.078, 5.161, 12.705], [6.318, 6.711, 5.375], [3.222, 3.959, 12.962], [1.421, 1.264, 5.629], [6.369, 0.759, 10.298], [6.534, 1.057, 6.054], [5.37, 5.598, 6.067], [4.67, 9.246, 10.359], [4.519, 5.17, 9.677], [8.672, 8.932, 11.598], [10.411, 2.59, 12.317], [9.181, 1.003, 5.695], [1.27, 0.757, 8.926], [7.79, 10.103, 12.278], [8.839, 1.323, 10.72], [0.269, 9.429, 5.83], [5.67, 9.144, 5.862], [8.207, 7.532, 12.23], [3.241, 7.404, 9.222], [2.613, 5.385, 7.67], [6.784, 5.467, 11.28], [7.86, 4.992, 8.231], [8.038, 2.604, 7.412], [5.175, 5.547, 11.123], [3.978, 0.631, 5.83], [2.709, 4.539, 6.286], [9.106, 6.144, 10.208], [3.702, 8.013, 10.655], [3.137, 3.019, 6.583], [5.168, 0.045, 8.127], [8.206, 8.943, 8.454], [1.286, 9.864, 9.74], [0.126, 0.5, 6.212], [1.202, 4.577, 5.693], [2.591, 0.856, 7.999], [4.38, 0.832, 13.029], [9.595, 8.329, 7.875], [6.825, 8.054, 6.136], [4.647, 7.023, 11.495], [2.78, 1.459, 6.498], [3.773, 1.078, 10.387], [8.992, 4.563, 5.892], [8.284, 6.034, 11.62], [10.44, 6.802, 5.901], [6.908, 2.082, 12.528], [10.389, 5.257, 6.374], [1.283, 9.488, 11.314], [3.793, 6.082, 8.51], [10.286, 9.149, 11.821], [9.498, 3.669, 9.987], [7.441, 0.984, 11.482], [3.939, 5.173, 5.398], [8.042, 10.459, 7.888], [7.034, 8.044, 7.765], [0.086, 0.824, 7.825], [4.993, 6.322, 7.467], [9.786, 8.22, 6.26], [7.77, 4.099, 6.882], [8.258, 8.928, 10.036], [9.235, 4.966, 9.101], [4.984, 0.19, 9.732], [6.305, 4.276, 6.223], [5.329, 0.082, 6.504], [10.048, 2.384, 10.763], [7.97, 1.132, 6.777], [10.423, 5.112, 8.009], [2.338, 8.272, 11.495], [4.389, 4.439, 16.708], [9.698, 2.053, 18.616], [5.382, 7.679, 24.392], [9.316, 5.958, 18.798], [9.38, 4.35, 20.828], [4.17, 6.98, 15.978], [4.258, 0.722, 20.796], [5.771, 0.754, 18.707], [8.145, 2.428, 22.63], [1.425, 9.425, 24.019], [4.011, 0.676, 22.919], [7.18, 2.381, 20.035], [9.259, 4.178, 22.919], [5.134, 5.887, 20.081], [5.423, 5.923, 22.436], [10.012, 4.03, 15.292], [8.052, 8.04, 17.086], [9.323, 9.363, 18.717], [7.824, 7.674, 24.445], [2.573, 0.676, 24.443], [2.896, 5.926, 22.631], [4.388, 7.67, 20.774], [0.132, 7.678, 24.391], [1.346, 10.59, 19.338], [5.382, 4.175, 24.394], [0.175, 9.424, 22.434], [2.573, 4.175, 24.446], [1.424, 5.925, 24.018], [7.824, 0.675, 24.443], [6.677, 9.425, 24.02], [5.766, 9.383, 15.989], [1.425, 2.424, 24.019], [9.37, 7.677, 20.795], [0.173, 5.926, 22.432], [9.294, 10.996, 20.788], [0.009, 9.405, 20.393], [7.151, 5.938, 20.209], [2.896, 2.427, 22.63], [8.147, 9.425, 22.63], [8.144, 5.927, 22.629], [1.343, 2.259, 19.127], [4.75, 1.689, 15.994], [3.334, 2.328, 18.526], [2.755, 2.717, 12.063], [7.824, 4.177, 24.446], [5.423, 2.418, 22.437], [6.363, 4.18, 16.536], [0.172, 2.417, 22.435], [5.069, 2.461, 19.975], [9.757, 1.004, 15.576], [6.676, 2.424, 24.021], [5.114, 9.471, 20.26], [1.965, 8.978, 18.123], [0.212, 5.797, 20.227], [7.985, 4.238, 19.427], [3.084, 2.942, 16.263], [4.01, 4.177, 22.923], [8.021, 7.58, 19.17], [2.573, 7.675, 24.444], [5.424, 9.424, 22.436], [1.224, 7.842, 19.666], [9.261, 0.677, 22.917], [6.676, 5.926, 24.021], [2.896, 9.426, 22.629], [0.133, 4.178, 24.388], [4.011, 7.678, 22.92], [5.383, 0.677, 24.392], [0.132, 0.676, 24.391], [5.936, 4.18, 18.753], [8.014, 0.681, 19.246], [1.988, 4.696, 16.321], [9.261, 7.676, 22.917], [4.727, 10.574, 17.128], [4.028, 3.472, 14.317], [8.173, 3.798, 17.439], [5.567, 2.086, 13.991], [0.369, 9.467, 16.592], [1.206, 4.184, 19.577], [6.02, 7.244, 18.471], [9.632, 2.692, 16.649], [6.772, 5.89, 15.77], [1.769, 7.257, 17.076], [3.514, 5.959, 18.686], [1.213, 11.047, 15.569], [2.764, 10.255, 16.561], [0.05, 4.141, 13.446], [6.073, 7.537, 16.486], [6.891, 2.942, 15.136], [1.901, 4.849, 13.276], [7.923, 0.446, 17.152], [8.6, 9.256, 14.899], [3.051, 5.991, 16.98], [3.923, 9.252, 18.544], [1.203, 2.247, 17.112], [2.064, 2.001, 14.693], [7.068, 9.364, 19.92], [8.95, 9.604, 16.496], [4.295, 4.155, 20.772]]}, "run_times": ["melt and quench of 2 cells with the learned potential PET-MAD, 64 runs (170 atoms): 3,435 to 5,877 s each on 4 vCPUs (AMD EPYC, Intel Xeon).", "r²SCAN relaxation, 128 runs (170 atoms): 149 to 1,060 s each on 16 vCPUs (AMD EPYC, Intel Xeon).", "HSE06 single point, 3 runs (170 atoms): 478 to 799 s each on 16 vCPUs (AMD EPYC, Intel Xeon)."]}